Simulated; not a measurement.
{"property": "hyperfine couplings of a paramagnetic defect, as ESR and ENDOR would see them", "host": "4H-SiC", "formula": "SiC", "defect": "an interstitial N next to an interstitial O", "symbol": "N_i–O_i", "charge": 2, "spin_S": "1/2", "method": "Every coupling is calculated by DFT, and not measured, in the plane-wave PAW program VASP 6.6.1 (a patched build), with the tensors as in Szász, Hornos, Marsman and Gali (Phys. Rev. B 88, 075202). Each is under its method's name: the screened hybrid HSE06; DD-PBE0, an unscreened hybrid with a share of 1/ε∞ = 0.151 of exact exchange (with ε∞ from r²SCAN in our DFT code); the meta-GGA r²SCAN; or the GGA PBEsol. With less exact exchange a trapped carrier tends to spread further. The cell has 160 sites, on r²SCAN's lattice from our DFT code, with the Γ point alone, a cutoff of 400 eV and the PAW files C, N, O and Si_GW. The starting structure and the spin came from an earlier search over sites, shapes and spins, in r²SCAN and HSE06 in our DFT code. HSE06 relaxed it at that spin, aiming at forces under 0.05 eV/Å. Each method was then made self-consistent at that one structure and spin, from HSE06's orbitals. To show the one k-point's error, which is probably smaller in the hybrids, PBEsol was also run on a 2×2×2 Monkhorst–Pack mesh. The contact term includes VASP's perturbative term for the core's polarisation at C, N and O, which VASP finds with a GGA's potential in every method. It leaves out the frozen core's polarisation at Si. The calculation is scalar-relativistic, with no spin–orbit coupling, and so has no g shift and no orbital term. It has no vibrations either. Nuclear spins, moments and abundances are from EasySpin's table, after Stone (IAEA INDC(NDS)-0658 and 0650).", "lab_check": "For nuclei other than transition-metal guests' own, the method passed its check against 73 measured couplings of 45 centres: HSE06's median error in a coupling's size was 7%, with 65 within 30%. DD-PBE0's was 7%, r²SCAN's 10% and PBEsol's 19%. HSE06's median error in 16 measured quadrupole couplings' sizes was 8%, and 58 of 71 centres had the point group of their source's model. Signs weren't checked, and many of the measured values were read from abstracts or from others' tables. Another 8 measured centres have no finished calculation.", "known_error": "In tests in HSE06 on a few centres, the largest coupling of the atom with the most spin changed by up to 7% in a cell twice as large (5 centres, in SiC, AlN, Si₃N₄ and HfO₂), by up to 3% with a higher cutoff and finer grids (9 centres), and by under 1% when relaxed further (10). In the first two of those tests, weaker couplings changed by up to 11% and 6%. All of those were at the Γ point. For five more centres in smaller cells of InGaZnO₄, In₂O₃ and ZnO, three of them at a mean-value point, the higher cutoff and finer grids changed none by over 4%. In narrower gaps the spin reaches further, and the errors are larger: for Se⁺ in Si, in PBEsol, 512 sites on a mesh changed the nearest Si's coupling by about 20%, and a weaker one by over a factor of two. Each PAW file was tested on a few small radicals or free ions, against all-electron X2C in PySCF in the same functional, with the coupling's operator by our own code. Each isotope below has VASP's error in a for the worst test with s-like spin, and for the worst with pure p or d spin, whose a comes from polarisation alone, where there was such a test. Those errors are percentages of the all-electron HSE06 value, and a positive one lies on the side away from zero. With p or d spin, much of r²SCAN's and PBEsol's difference from HSE06 in a is this error in the core's treatment, so b and the atoms' spins compare the functionals more fairly. The field gradients weren't tested in that way. Quadrupole couplings of B, Zn, Ga, Ge and In may be somewhat off. Searching 61 defects again, with three times the random moves, found a lower state at 7 of their 183 stable charges (4%).", "definitions": "Couplings are for H = S·A·I, with the state's whole spin S, and include the sign of the isotope's magnetic moment. The isotropic part a is the contact term. The axial part b is half of the dipolar principal value of largest size, so an axial tensor has a + 2b along its axis and a − b across it. At g = 2, 28.0 MHz splits a line by 1 mT. Vzz is the electric field gradient's principal value of largest size, and η is |Vxx − Vyy|/|Vzz|. In the methods other than HSE06, b and Vzz are from the principal values whose axes lie nearest to HSE06's. An atom's spin is the net spin, in electrons, of all the space that is nearer to it than to any other atom, so a vacancy's is shared among its neighbours. The parts by angular momentum are those within its PAW sphere, which misses much of a diffuse orbital and can take in some of a neighbour's. Places are in Å from the defect's middle. They and the axes are in the Cartesian frame of the primitive cell below. A small v is a vacancy.", "structure_in_HSE06": {"in_words": "One N lies 0.98 Å from a 4-fold site of Si, with 2 C at 1.39 to 1.43 Å and 1 Si at 1.68 Å. One O lies 0.87 Å from a 4-fold site of C, with 1 C at 1.43 Å and 2 Si at 1.71 to 1.74 Å. Those two atoms are 2.11 Å apart. Of the host's other atoms, these have drawn apart: Si–C from 1.90 to 2.74 Å and Si–C from 1.89 to 2.91 Å.", "atoms_as_element_x_y_z_spin": ["N 0.00 -0.29 1.02 0.35", "O 0.00 0.29 -1.02 0.01", "C -0.01 -0.69 2.35 0.11", "C 0.00 0.93 0.26 0.09", "Si 0.00 -1.30 -0.33 0.00", "Si 0.00 0.79 -2.65 0.00", "Si 0.00 1.05 3.00 0.00", "C 1.59 -0.07 -3.01 0.00", "C -1.59 -0.06 -3.01 0.00"]}, "spin_on_all_atoms_by_element": {"HSE06": {"C": 0.43, "N": 0.35, "O": 0.01, "Si": 0.2}, "DD-PBE0": {"C": 0.45, "N": 0.32, "O": 0.01, "Si": 0.21}, "r²SCAN": {"C": 0.47, "N": 0.32, "O": 0.01, "Si": 0.2}, "PBEsol": {"C": 0.51, "N": 0.26, "O": 0.02, "Si": 0.22}, "PBEsol on the mesh": {"C": 0.48, "N": 0.27, "O": 0.02, "Si": 0.23}}, "isotopes": {"¹⁴N": {"I": "1", "γ/2π_MHz/T": 3.078, "Q_barn": 0.02044, "natural_abundance_percent": 99.632, "tests_on_radicals": {"with s-like spin": {"all_electron_a_in_HSE06_MHz": 127, "VASP's_error_percent": {"HSE06": 2, "r²SCAN": 13, "PBEsol": 5}}, "with pure p spin": {"all_electron_a_in_HSE06_MHz": 26.2, "VASP's_error_percent": {"HSE06": 6, "r²SCAN": 67, "PBEsol": 22}}, "VASP's_error_in_b_in_HSE06_percent": 3}}, "¹⁷O": {"I": "5/2", "γ/2π_MHz/T": -5.774, "Q_barn": -0.0256, "natural_abundance_percent": 0.038, "tests_on_radicals": {"with s-like spin": {"all_electron_a_in_HSE06_MHz": -275, "VASP's_error_percent": {"HSE06": 3, "r²SCAN": 15, "PBEsol": 6}}, "with pure p spin": {"all_electron_a_in_HSE06_MHz": -58.8, "VASP's_error_percent": {"HSE06": 5, "r²SCAN": 69, "PBEsol": 19}}, "VASP's_error_in_b_in_HSE06_percent": 2}}, "²⁹Si": {"I": "1/2", "γ/2π_MHz/T": -8.465, "natural_abundance_percent": 4.6832, "tests_on_radicals": {"with s-like spin": {"all_electron_a_in_HSE06_MHz": -416, "VASP's_error_percent": {"HSE06": 1, "r²SCAN": -5, "PBEsol": 2}}, "with pure p spin": {"all_electron_a_in_HSE06_MHz": -145, "VASP's_error_percent": {"HSE06": 3, "r²SCAN": -15, "PBEsol": 8}}, "VASP's_error_in_b_in_HSE06_percent": -1}}, "¹³C": {"I": "1/2", "γ/2π_MHz/T": 10.708, "natural_abundance_percent": 1.07, "tests_on_radicals": {"with s-like spin": {"all_electron_a_in_HSE06_MHz": 288, "VASP's_error_percent": {"HSE06": 1, "r²SCAN": 9, "PBEsol": 5}}, "with pure p spin": {"all_electron_a_in_HSE06_MHz": 83.2, "VASP's_error_percent": {"HSE06": 5, "r²SCAN": 40, "PBEsol": 19}}, "VASP's_error_in_b_in_HSE06_percent": 3}}}, "about_the_shells": "No symmetry was imposed on the runs. The approximate point group has those of the crystal's operations that keep the nearby atoms within 0.07 Å (0.2 Å in a flexible network, if its bonds match), and the main spins and their couplings within 15%, in HSE06 or on a mesh if one was run. Spins and tensors are averaged over it, since the supercell and its k-point often have less symmetry than the defect. Where they split like nuclei by more than that, the group found is too low. A shell is the nuclei of one element that lie about as far from the defect's middle and whose principal values match within about 5% of the largest, by symmetry or by chance. Its values are their mean, and its place, neighbours and axis are those of one of them. Only the defect's own atoms, those with the most spin and the most strongly coupled are given, and none that lies nearly as close to the defect's image in the next cell. The values are for one frozen structure, whose spin can be gathered on fewer atoms than ESR finds. A real centre that hops or tunnels between like distortions shows their average, and one on another of the host's sites may differ.", "approximate_point_group": "Cs", "shells": [{"nucleus": "¹⁴N", "count": 1, "role": "the defect's own and the one with the most spin in HSE06", "place_Å": "0.00 -0.29 1.02", "neighbours": "2 C at 1.39 to 1.43 Å and 1 Si at 1.68 Å", "spin_on_each_atom": {"HSE06": 0.353, "DD-PBE0": 0.322, "r²SCAN": 0.316, "PBEsol": 0.258, "PBEsol on the mesh": 0.274}, "spin_in_its_sphere_in_HSE06": {"s": 0.011, "p": 0.26}, "isotropic_a_MHz": {"HSE06": 19.0, "DD-PBE0": 14.5, "r²SCAN": 23.7, "PBEsol": 7.5, "PBEsol on the mesh": 8.33}, "core's_part_of_a_in_HSE06_MHz": -21.2, "axial_b_MHz": {"HSE06": 20.9, "DD-PBE0": 19.1, "r²SCAN": 18.9, "PBEsol": 15.0, "PBEsol on the mesh": 15.9}, "principal_values_in_HSE06_MHz": [60.9, -2.08, -1.91], "axis_of_b_in_HSE06": "1.00 0.00 0.00", "quadrupole_coupling_eQVzz/h_MHz": {"HSE06": 2.61, "DD-PBE0": 2.73, "r²SCAN": 2.88, "PBEsol": 2.84, "PBEsol on the mesh": 2.79}, "η_in_HSE06": 0.25}, {"nucleus": "¹⁷O", "count": 1, "role": "the defect's own", "place_Å": "0.00 0.29 -1.02", "from_the_nearest_atom_with_the_most_spin_Å": 2.11, "neighbours": "1 C at 1.43 Å and 2 Si at 1.71 to 1.74 Å", "spin_on_each_atom": {"HSE06": 0.013, "DD-PBE0": 0.015, "r²SCAN": 0.015, "PBEsol": 0.017, "PBEsol on the mesh": 0.02}, "spin_in_its_sphere_in_HSE06": {"p": 0.009}, "isotropic_a_MHz": {"HSE06": -0.59, "DD-PBE0": -0.43, "r²SCAN": -1.6, "PBEsol": 0.17, "PBEsol on the mesh": -0.05}, "core's_part_of_a_in_HSE06_MHz": 1.64, "axial_b_MHz": {"HSE06": -2.11, "DD-PBE0": -2.4, "r²SCAN": -2.58, "PBEsol": -2.8, "PBEsol on the mesh": -3.37}, "principal_values_in_HSE06_MHz": [-4.8, 1.9, 1.13], "axis_of_b_in_HSE06": "1.00 0.00 0.00", "quadrupole_coupling_eQVzz/h_MHz": {"HSE06": 8.88, "DD-PBE0": 8.76, "r²SCAN": 8.7, "PBEsol": 8.37, "PBEsol on the mesh": 8.32}, "η_in_HSE06": 0.74}, {"nucleus": "²⁹Si", "count": 2, "place_Å": "-1.64 1.86 0.42", "from_the_nearest_atom_with_the_most_spin_Å": 2.77, "neighbours": "4 C at 1.85 to 1.90 Å", "spin_on_each_atom": {"HSE06": 0.037, "DD-PBE0": 0.036, "r²SCAN": 0.036, "PBEsol": 0.035, "PBEsol on the mesh": 0.037}, "spin_in_its_sphere_in_HSE06": {"s": 0.006, "p": 0.022, "d": 0.005}, "isotropic_a_MHz": {"HSE06": -52.3, "DD-PBE0": -52.6, "r²SCAN": -57.3, "PBEsol": -54.6, "PBEsol on the mesh": -50.9}, "axial_b_MHz": {"HSE06": -8.09, "DD-PBE0": -7.92, "r²SCAN": -7.78, "PBEsol": -7.2, "PBEsol on the mesh": -7.86}, "principal_values_in_HSE06_MHz": [-68.5, -44.4, -44.1], "axis_of_b_in_HSE06": "0.84 -0.50 -0.22"}, {"nucleus": "²⁹Si", "count": 2, "place_Å": "-1.57 -1.78 2.81", "from_the_nearest_atom_with_the_most_spin_Å": 2.81, "neighbours": "4 C at 1.86 to 1.97 Å", "spin_on_each_atom": {"HSE06": 0.044, "DD-PBE0": 0.042, "r²SCAN": 0.041, "PBEsol": 0.038, "PBEsol on the mesh": 0.04}, "spin_in_its_sphere_in_HSE06": {"s": 0.005, "p": 0.025, "d": 0.005}, "isotropic_a_MHz": {"HSE06": -42.6, "DD-PBE0": -41.3, "r²SCAN": -45.9, "PBEsol": -40.0, "PBEsol on the mesh": -45.9}, "axial_b_MHz": {"HSE06": -9.31, "DD-PBE0": -8.87, "r²SCAN": -8.52, "PBEsol": -7.57, "PBEsol on the mesh": -7.85}, "principal_values_in_HSE06_MHz": [-61.2, -33.5, -33.1], "axis_of_b_in_HSE06": "0.78 0.55 -0.31"}, {"nucleus": "¹³C", "count": 1, "place_Å": "0.00 0.93 0.26", "from_the_nearest_atom_with_the_most_spin_Å": 1.43, "neighbours": "1 N at 1.43 Å, 1 O at 1.43 Å and 2 Si at 1.90 Å", "spin_on_each_atom": {"HSE06": 0.093, "DD-PBE0": 0.096, "r²SCAN": 0.092, "PBEsol": 0.097, "PBEsol on the mesh": 0.102}, "spin_in_its_sphere_in_HSE06": {"p": 0.049}, "isotropic_a_MHz": {"HSE06": -12.3, "DD-PBE0": -11.0, "r²SCAN": -6.64, "PBEsol": -6.43, "PBEsol on the mesh": -6.72}, "core's_part_of_a_in_HSE06_MHz": -12.1, "axial_b_MHz": {"HSE06": 12.3, "DD-PBE0": 12.3, "r²SCAN": 12.5, "PBEsol": 11.6, "PBEsol on the mesh": 12.2}, "principal_values_in_HSE06_MHz": [-26.0, -23.1, 12.3], "axis_of_b_in_HSE06": "1.00 0.00 0.00"}, {"nucleus": "¹³C", "count": 1, "place_Å": "-0.01 -0.69 2.35", "from_the_nearest_atom_with_the_most_spin_Å": 1.39, "neighbours": "1 N at 1.39 Å and 3 Si at 1.85 to 1.97 Å", "spin_on_each_atom": {"HSE06": 0.11, "DD-PBE0": 0.108, "r²SCAN": 0.102, "PBEsol": 0.102, "PBEsol on the mesh": 0.099}, "spin_in_its_sphere_in_HSE06": {"p": 0.05}, "isotropic_a_MHz": {"HSE06": -11.1, "DD-PBE0": -9.61, "r²SCAN": -4.67, "PBEsol": -4.7, "PBEsol on the mesh": -5.63}, "core's_part_of_a_in_HSE06_MHz": -11.5, "axial_b_MHz": {"HSE06": 11.7, "DD-PBE0": 11.3, "r²SCAN": 11.1, "PBEsol": 10.1, "PBEsol on the mesh": 9.71}, "principal_values_in_HSE06_MHz": [-24.0, -21.6, 12.3], "axis_of_b_in_HSE06": "1.00 0.00 0.00"}, {"nucleus": "¹³C", "count": 2, "place_Å": "-1.64 -1.94 -0.51", "from_the_nearest_atom_with_the_most_spin_Å": 2.78, "neighbours": "4 Si at 1.77 to 1.91 Å", "spin_on_each_atom": {"HSE06": 0.026, "DD-PBE0": 0.026, "r²SCAN": 0.027, "PBEsol": 0.026, "PBEsol on the mesh": 0.029}, "spin_in_its_sphere_in_HSE06": {"s": 0.003, "p": 0.015}, "isotropic_a_MHz": {"HSE06": 16.8, "DD-PBE0": 17.0, "r²SCAN": 18.7, "PBEsol": 18.2, "PBEsol on the mesh": 16.3}, "core's_part_of_a_in_HSE06_MHz": -2.73, "axial_b_MHz": {"HSE06": 2.94, "DD-PBE0": 2.89, "r²SCAN": 3.02, "PBEsol": 2.63, "PBEsol on the mesh": 3.16}, "principal_values_in_HSE06_MHz": [22.7, 14.0, 13.7], "axis_of_b_in_HSE06": "0.39 0.70 0.60"}, {"nucleus": "²⁹Si", "count": 1, "place_Å": "0.00 -1.30 -0.33", "from_the_nearest_atom_with_the_most_spin_Å": 1.68, "neighbours": "1 N at 1.68 Å, 1 O at 1.74 Å and 2 C at 1.77 Å", "spin_on_each_atom": {"HSE06": 0.001, "DD-PBE0": 0.002, "r²SCAN": 0.0, "PBEsol": 0.004, "PBEsol on the mesh": 0.004}, "spin_in_its_sphere_in_HSE06": {"s": -0.002, "p": -0.006, "d": 0.007}, "isotropic_a_MHz": {"HSE06": 20.2, "DD-PBE0": 17.3, "r²SCAN": 19.2, "PBEsol": 11.9, "PBEsol on the mesh": 13.4}, "axial_b_MHz": {"HSE06": -0.49, "DD-PBE0": -0.43, "r²SCAN": -0.5, "PBEsol": -0.29, "PBEsol on the mesh": -0.28}, "principal_values_in_HSE06_MHz": [20.8, 20.6, 19.3], "axis_of_b_in_HSE06": "0.00 1.00 0.05"}], "agreement_between_methods": {"about": "Each is against HSE06. The overlap is 1 − Σ|s − s′|/Σ(|s| + |s′|) over all atoms, and is 1 where their spins are the same. The counts and the mean are over the shells above that have a principal value of 5 MHz or more in HSE06, and the mean is of the changes' sizes, in the principal value whose axis lies nearest to that of HSE06's largest.", "DD-PBE0": {"overlap_of_the_atoms'_spins": 0.96, "shells_with_the_same_sign_of_a": "7 of 7", "same_strongest_shell": true, "mean_change_in_the_largest_principal_value_percent": 6}, "r²SCAN": {"overlap_of_the_atoms'_spins": 0.95, "shells_with_the_same_sign_of_a": "7 of 7", "same_strongest_shell": true, "mean_change_in_the_largest_principal_value_percent": 11}, "PBEsol": {"overlap_of_the_atoms'_spins": 0.88, "shells_with_the_same_sign_of_a": "7 of 7", "same_strongest_shell": true, "mean_change_in_the_largest_principal_value_percent": 22}}, "host_crystal": {"space_group": "P6_3mc", "primitive_cell_Å": ["3.0779 0.0000 0.0000", "-1.5390 2.6655 0.0000", "0.0000 0.0000 10.0772"], "supercell_matrix": [[0, 4, 0], [2, -1, -1], [-5, -2, 0]], "nearest_image_Å": 12.3}, "run_times": ["a rough start in PBEsol or PBEsol+U, an HSE06 relaxation, and the couplings in HSE06 and then in the three other methods, and in PBEsol on a mesh, in VASP (162 atoms): 2,896 s on 16 vCPUs (AMD EPYC)."]}